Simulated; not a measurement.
{"formula": "Y3BiO7", "space_group": "P-1", "property": "point defect", "of": {"defect": "Mg on Y's site", "site": ["Y", "2i", 0.462, 0.9944, 0.2516]}, "method": {"name": "r²SCAN supercell at one k-point, searched from several starting structures in PBEsol, corrected for its size, and set against HSE06's band edges", "program": "VASP 6.6.1, with our DFT code for the band edges and the permittivity, and pydefect 0.10.1 for the correction", "known_error": "Twenty-four acceptors' levels were 0.26 eV from measured ones on average, and mostly too deep, and localised holes were up to 0.8 eV too deep; formation energies were 0.5 eV off for Schottky and Frenkel pairs, nearly all in halides, and a like calculation of neutral oxygen vacancies was 0.8 eV off."}, "notes": ["Charges from +1 to −1 were calculated, in a supercell of 66 atoms whose images lie 9.9 Å apart. There, at one mean-value k-point, away from Γ, VASP relaxed twelve defect structures with PBEsol, and then, with r²SCAN, the best at each charge that the defect held. A relaxation stops, often at its first step in the second functional, once it is predicted to gain under 4 meV more in the first or 8 meV in the second, and that gain is counted. One that runs out of steps may have up to 50 meV left. The size correction (after Kumagai and Oba) uses a static permittivity of 15 to 21 by axis. Of three sites it is on the one that is lowest at a charge of −1, by 0.55 and 0.65 eV in PBEsol. Its other charges were started only there, and on another site its levels may differ.", "The remaining notes are on the crystal's structure and ground state.", "The gap in r²SCAN is typically 20 to 30% too narrow, by our tests."], "caution": "Some of these results are doubtful; see the notes after them.", "structure": {"cell": {"a": 6.497, "b": 6.488, "c": 7.643, "alpha": 73.1, "beta": 89.69, "gamma": 81.3}, "sites": [["Y", "2i", 0.2651, 0.4768, 0.3869], ["Y", "2i", 0.271, 0.4629, 0.8827], ["Y", "2i", 0.462, 0.9944, 0.2516], ["Bi", "1a", 0, 0, 0], ["Bi", "1b", 0, 0, 0.5], ["O", "2i", 0.0672, 0.6517, 0.6206], ["O", "2i", 0.0741, 0.6708, 0.0366], ["O", "2i", 0.1209, 0.9013, 0.2754], ["O", "2i", 0.2964, 0.0712, 0.5145], ["O", "2i", 0.2996, 0.0759, 0.9517], ["O", "2i", 0.4436, 0.3515, 0.1671], ["O", "2i", 0.4545, 0.3624, 0.6555]], "relaxed_in": "r²SCAN", "starting_structure": "a guess, made by putting other elements into another crystal's structure, and relaxing or resizing it with learned potentials"}, "values": {"host_band_gap_eV": 3.05, "stable_charges": [1, 0, -1], "transition_levels": [{"charges": "+1/0", "above_valence_band_eV": null, "below_conduction_band_eV": null}, {"charges": "0/-1", "above_valence_band_eV": 1.02, "below_conduction_band_eV": 2.03, "kind": "hole localised at the defect"}], "formation_energy_with_fermi_level_at_valence_band_top_eV": {"+1": 1.16, "0": 1.86, "-1": 2.88}, "formation_energy_with_fermi_level_in_mid_gap_eV": 1.35, "growth_for_these_energies": {"chemical_potentials_from_elements_at_0_K_eV": {"Mg": -5.33, "Y": -8.75}, "in_equilibrium_with": ["solid Y₂O₃ from the Materials Project", "solid MgO from the Materials Project", "solid Y₃Bi₅O₁₂ (structure by analogy)"]}, "unpaired_electrons": {"+1": 0, "0": 1, "-1": 0}, "capture_of_a_carrier": {"charge_before": 0, "captures": "electron", "zero_phonon_line_eV": 2.03, "relaxation_energy_eV": 1.09, "mean_phonon_energy_meV": 51, "huang_rhys_factor": 21.5, "classical_barrier_to_nonradiative_capture_eV": 0.2, "emission_peak_if_radiative_eV": 0.94, "emission_width_at_300_K_eV": 0.64}}, "ground_state": {"method": "r²SCAN", "program": "our DFT code", "energy_above_hull_meV_per_atom": 0, "magnetic_order": "none"}, "notes_on_the_results": {"notes": ["Aligned by the mean electrostatic potential, HSE06's valence-band top lies 0.74 eV below r²SCAN's, and its conduction-band bottom 0.25 eV above r²SCAN's, whose gap is 2.05 eV with the supercell's settings. These values leave out spin–orbit coupling, which widens the ground state's gap by 0.04 eV. Unless it is said below, a deep level stays put while those edges move, so its depth changes by that edge's shift.", "The level (+1/0) isn't settled, since if the localised hole comes out too deep, it comes out too near the valence band. The crossing (+1/−1) doesn't depend on that, and lies 0.86 eV above the valence-band top. At the level (0/−1) the hole is localised on a pair of O that were 2.64 Å apart. Its energy is taken from the orbital that it empties, in the distorted cell with that orbital filled, since r²SCAN would spread it out, and moves with the valence-band top from r²SCAN to HSE06.", "At a charge of −1, it has 7 O at 2.05 to 2.59 Å, where Y had 7 O at 2.20 to 2.42 Å. At a charge of +1, it has 6 O at 1.93 to 2.51 Å, where Y had 7 O at 2.20 to 2.42 Å (of which 1 O is now 2.65 Å away), and lies 0.3 Å off the site, and one O atom has moved 1.4 Å off its site, and two O have formed a bond of 1.49 Å. At a charge of 0 the defect has the localised hole. It is shared by two O, which close from 2.64 to 2.33 Å and hold 38% and 34% of its orbital.", "By these energies the crystal can't form from O₂ at 1000 K and 1 bar (−1.10 eV for O), so the growth that needs the least of that gas is taken, whether or not it is the best.", "At a charge of 0 the defect can capture an electron from the conduction-band bottom, which frees 2.03 eV. The atoms then move, by 3.1 amu^½ Å in mass-weighted distance, and give 1.09 eV to phonons, so the emission peaks at 0.94 eV. Of that relaxation, 0.26 eV is the correction for the cell's size, mostly for the ions' polarisation beyond it. The motion and its forces are only those within the cell. By the forces that set off that motion, the phonons' mean energy is 51 meV, and so the Huang–Rhys factor is 22. That makes the band 0.55 eV wide at half its height in the cold, and 0.64 eV at 300 K. The two states' parabolas cross 0.20 eV up, which is the classical barrier to capture without light. Any error in HSE06's gap passes into these energies. Stiff modes rule the phonons' mean energy, so the Huang–Rhys factor is a lower bound. The electron is taken from its band's edge, though by this method it first traps itself in this crystal, by 0.64 eV, which would lower the zero-phonon line by as much. In our tests in GaN, this method's emission peaks were 0.15 to 0.9 eV too low.", "By this method a hole also traps itself in the perfect crystal, by 0.78 eV, so no more than the rest of its depth binds it to the defect.", "These numbers aren't settled, and are only for information. Counted from the valence-band top, the runs put the level (+1/0) at 0.70 eV.", "With the Fermi level less than 0.17 eV below the conduction-band bottom its energy is below zero, so it would form until it had pushed the Fermi level back.", "The charge 0 is stable by only 0.16 eV, which is within this method's error, so it may not be stable at all. This Mg has no valence electron left to give once the defect's charge is −1, so at +1 the further holes are on the host's atoms. Only the nearest neighbours are listed, so longer bonds may be left out. In such a compound of Bi, HSE06's gap may be too wide as well as too narrow, and the levels' depths err with it. The edges' error also passes into the formation energies of charged states, and of those with a shallow or localised carrier.", "The remaining notes are on the crystal's structure and ground state.", "Learned potentials relaxed some other structures of this formula and put them higher, and DFT didn't calculate them, so one may still be lower."]}, "run_times": {"this_property": ["Our DFT code, r²SCAN single point (22 atoms, 36 k-points): 11 s on 4 vCPUs (AMD EPYC).", "Our DFT code, HSE06 single point with band energies (22 atoms, 36 k-points, bands at 1 k-point): 3.3 min on 16 vCPUs (AMD EPYC).", "Our DFT code, r²SCAN single point with band energies (22 atoms, 75 k-points, bands at 4 k-points): 8 s on 16 vCPUs (AMD EPYC).", "Our DFT code, r²SCAN DFPT Γ-point phonons, permittivity and Born charges with their ground state (22 atoms, 60 k-points, further k-points of its own for the field's response): 93 s on 16 vCPUs (AMD EPYC).", "pydefect, finite-size charge corrections, 21 runs: 2 to 6 s each on 4 vCPUs, summing to 63 s.", "Its runs, timed or not, include those on the perfect crystal, and any on an element, but not those behind its hull of competing phases."]}}